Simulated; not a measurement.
{"fragment": "HMe-amd", "formula": "C4H10N2", "abbreviations": {"HMe-amd": "N,N'-dimethylacetamidine, C4H10N2"}, "face": "RuAl(100)", "about": "Part of a network of reactions for the thermal atomic layer deposition of RuAl on itself. The slab was cut from the crystal at rev-vdW-DF2's lattice (a = 2.993 Å), and is 8.8 Å thick, with its lowest 57% of atoms held and Al outermost. In rev-vdW-DF2 it had the lowest surface energy of 8 endings of 5 low-index faces that aren't polar, each in its smallest cell, at chemical potentials midway between those of the film's equilibria with its two neighbouring solids. In rev-vdW-DF2's tests of this slab with Cl, CO and an adatom, a finer k-mesh than the energies' moved an energy of adsorption by up to 0.02 eV (0.9%), a wider cell (where the site was the same) by 0.02 eV (0.9%), and more held layers by 0.02 eV (1.2%), where the percentages are of those energies' mean size.", "method": "Plane-wave PAW DFT. rev-vdW-DF2 made the structures and vibrations, from starts that learned potentials proposed, and r²SCAN+rVV10, optB88-vdW and RPBE are single points on those structures. optB88-vdW is close kin to rev-vdW-DF2, so their agreement shows little, and RPBE has no dispersion, so it binds large fragments too weakly. A star marks what is adsorbed. Each fragment is alone in its cell on a clean face, where a film that grows is crowded and rough. Energies are electronic, with no zero-point energy unless they say so. The slab is Al48Ru36, with its lowest 48 atoms held, in a cell of 1.07 nm² by 27.5 Å, with a dipole correction. Its k-mesh is 2×2 shifted for structures and 3×3 for energies, which are extrapolated from a Gaussian smearing of 0.2 eV. Each energy had a search for lower electronic states. rev-vdW-DF2's also tested for a magnet, and the other methods have spin only where it found one. Free molecules and solids were relaxed in rev-vdW-DF2 too, in cells and meshes of their own, and each method has one cutoff for them and the slab. Atoms count as bonded within 1.22 times the sum of their covalent radii plus 0.1 Å, and hollows of different stacking aren't told apart. Wavenumbers are with the slab held still, so by the reduced mass the stretch of a bond to one of its atoms is too low, by up to about half where that atom is much the lighter.", "search": "The learned potential PET-MAD relaxed 112 starts, which were made by docking it at random sites. It then tried 96 changes to the lowest. Another learned potential relaxed 144 more starts. DFT relaxed 4 of the proposed structures.", "known_errors": ["Against 9 binding energies of H, O and small molecules on Ru, Rh and Ir, derived from measurements, the mean absolute error was 0.33 eV (29% of the mean size) in rev-vdW-DF2, 0.49 (43%) in r²SCAN+rVV10, 0.33 (29%) in optB88-vdW and 0.29 (25%) in RPBE. In rev-vdW-DF2, all of them were too strong. RPBE's error is mostly that of NH₃ and two alkanes, which it binds too weakly or not at all. In rev-vdW-DF2, 7 differences between them of over 0.2 eV (0.61 on average) were 25% off, and 100% had the right sign. So rev-vdW-DF2 missed our pass mark (0.2 eV and 25%, with differences under 50% off and 85% right in sign). Trends between faces are barely tested. No measured case had a halogen, a precursor or a large ligand, or was on Mo or a compound.", "A random 75 early fragments were searched again, about three times as hard and from another seed. In rev-vdW-DF2 that found a state over 0.1 eV lower (3% of a mean formation energy) in 6 of them, by at most 0.8 eV. The larger ones among them had had about 50 to 65 starts on PET-MAD, where later ones have 112."], "adsorption_energy_eV": {"reaction": "HMe-amd(g) → HMe-amd*", "rev-vdW-DF2": -1.97, "r²SCAN+rVV10": -1.92, "optB88-vdW": -2.1, "RPBE": -0.7, "range": "1.40 eV, 84% of their mean size (0.18 eV without RPBE)", "signs": "agree"}, "formation_energy_eV": {"reaction": "4 CH4(g) + 2 NH3(g) → HMe-amd* + 6 H2(g)", "rev-vdW-DF2": 2.58, "r²SCAN+rVV10": 3.22, "optB88-vdW": 2.39, "RPBE": 4.63, "range": "2.24 eV, 70% of their mean size (0.83 eV without RPBE)", "signs": "agree"}, "desorption": {"about": "Whole, by detailed balance with an ideal gas, assuming that every collision sticks with no barrier, on 15 sites a nm². It may react sooner. The adsorbate's atoms vibrate harmonically on a rigid slab, with imaginary modes and those under 50 cm⁻¹ raised to that, which understates the entropy of what is loosely bound.", "°C": [200, 300, 400], "rev-vdW-DF2_zero_point_change_on_adsorbing_eV": 0.04, "free_energy_of_adsorption_at_10_Pa_eV": {"rev-vdW-DF2": [-0.41, -0.09, 0.23], "r²SCAN+rVV10": [-0.36, -0.04, 0.28], "optB88-vdW": [-0.54, -0.22, 0.1]}, "log10_rate_constant_per_s": {"rev-vdW-DF2": [-0.4, 3.1, 5.6], "r²SCAN+rVV10": [0.1, 3.5, 5.9], "optB88-vdW": [-1.8, 2.0, 4.6], "range": [1.9, 1.5, 1.3]}, "unbound_at_this_structure_or_too_weakly_bound_for_a_rate_in": ["RPBE"]}, "in_rev-vdW-DF2": {"bonded": "N to 2 Al; C to 1 Al; N to 1 Al", "bonds_to_the_slab_Å": {"N5–Al(s)": [2.02, 2.19], "C6–Al(s)": [2.16], "N11–Al(s)": [2.05]}, "own_bonds_Å": {"C1–N5": 1.48, "N5–C6": 1.51, "C6–C7": 1.52, "C6–N11": 1.53, "N11–C13": 1.48}, "bader_charge_e": -1.68, "bader_charges_e": {"C1": 0.29, "N5": -1.4, "C6": -0.01, "C7": 0.01, "N11": -1.15, "C13": 0.29}, "work_function_eV": {"clean": 3.36, "with_it": 2.92}, "largest_move_of_a_slab_atom_Å": 0.25, "wavenumbers_cm-1": "98 104 126 187 213 230 236 258 267 291 307 341 381 483 528 657 703 767 944 980 988 1020 1050 1060 1097 1121 1145 1162 1349 1361 1381 1388 1423 1427 1435 1446 1449 1457 2889 2898 2933 2951 2951 2961 2982 3002 3017 3295", "poses_and_their_eV_above_it_on_the_structures_mesh": [["N to 2 Al; C to 1 Al; N to 1 Al", 0.0], ["N to 2 Al; C to 1 Al; N to 1 Al", 0.04], ["N to 1 Al", 0.62], ["N to 1 Al (×2)", 0.62]], "structure_Å": "C1 0.00 0.00 2.80; H2 -0.74 0.74 2.44; H3 -0.56 -0.79 3.33; H4 0.65 0.51 3.53; N5 0.74 -0.51 1.62; C6 1.79 -1.55 1.91; C7 1.51 -2.37 3.16; H8 2.29 -3.14 3.28; H9 0.55 -2.91 3.04; H10 1.45 -1.79 4.10; N11 3.16 -0.87 2.02; H12 3.82 -1.62 2.25; C13 3.31 0.21 3.04; H14 3.01 -0.12 4.04; H15 4.36 0.52 3.06; H16 2.71 1.07 2.73; Al(s) 1.18 1.01 0.11; Al(s) -0.35 -1.21 0.07; Al(s) 2.01 -2.79 0.15; Al(s) 3.68 -0.46 0.08"}, "run_times": ["a search for a fragment's poses with the learned potential PET-MAD (100 atoms): 506 s on 16 vCPUs (AMD EPYC).", "relaxations with a learned potential, and not DFT (100 atoms): 22 s on one shared H100.", "rev-vdW-DF2 relaxation of a slab, 5 runs (84 to 100 atoms): 28 to 270 s each on 16 vCPUs (AMD EPYC, Intel Xeon).", "rev-vdW-DF2 single point on a slab, with a search for lower electronic states, 3 runs (84 to 100 atoms): 16 to 415 s each on 16 vCPUs (AMD EPYC, Intel Xeon).", "r²SCAN+rVV10 single point on a slab, with a search for lower electronic states, 2 runs (84 to 100 atoms): 105 to 190 s each on 16 vCPUs (AMD EPYC, Intel Xeon).", "optB88-vdW single point on a slab, with a search for lower electronic states, 2 runs (84 to 100 atoms): 30 to 66 s each on 16 vCPUs (AMD EPYC, Intel Xeon).", "RPBE single point on a slab, with a search for lower electronic states, 2 runs (84 to 100 atoms): 25 to 31 s each on 16 vCPUs (AMD EPYC).", "rev-vdW-DF2 force constants of an adsorbate by finite differences in the DFT code, 3 runs (100 atoms): 452 to 674 s each on 16 vCPUs (AMD EPYC, Intel Xeon)."]}